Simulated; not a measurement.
{"series": "Guests put into the same voids of amorphous Ti₃₇Al₂₇C₃₆, in which only the guest changes", "guest": "Ge", "host": "amorphous Ti₃₇Al₂₇C₃₆", "what": "One extra Ge atom, put in turn into each cell's roomiest void and the roomiest that lies 4.5 Å or more from that, and the lowest way that was found out of the place in which it comes to rest. That can be the site of a host atom, which it has pushed away. These are single hops, often uphill or with neighbours moving too, and not a path across the film.", "method": "Plane-wave PAW DFT in our DFT code, in neutral cells at the host's own lattice, with a Gaussian smearing of 0.1 eV and no vibrational terms. r²SCAN relaxed the atoms to about 0.025 eV/Å, and ran climbing-image elastic bands to 0.06, at the one k-point (¼, ¼, ¼) and without the program's default test that a top has only one unstable direction. Its energies are single points with a search for lower electronic states, on a shifted 2×2×2 mesh, with a smooth cutoff centred on 510 eV, and are extrapolated to no smearing. PBEsol and RPBE have the same structures, scaled to the host's volume in that functional, with no relaxation or search of their own, so a very low barrier can come out negative. They start from r²SCAN's state, or for a foreign guest from V to Ni afresh, with a moment on it.", "search": "The learned potential PET-MAD-S 1.6 let the guest fall, up to six times, to any lower state that it found within 2 Å or behind a barrier under 0.3 eV. It then pulled it in up to 16 directions until it rested in a well 2 Å or more away, and relaxed up to six of those paths. r²SCAN ran up to four of the lowest. From r²SCAN's start, another learned potential then made bands to up to 32 points around the guest, and r²SCAN ran up to three of the lowest. Where r²SCAN met a lower start, both searches proposed again from there, for up to six rounds in all. r²SCAN's lowest band from the last start that moves the guest 1.8 Å or more is given, with any that ends in a well preferred.", "definitions": "The solution energy is the cell's with the guest, less the host's and that of an atom of the guest's element. Where the host relaxed to a lower state once the guest was taken out, that state is the reference (host_settled_by_eV). The barrier is the path's top over its start, and the top over the element is the sum of those two. Any settling of the glass along the path counts in its top and end. Where the guest's resting place includes the chief moves of a still lower state, which the same cell reached once a guest was taken out in another run, that one is the reference (host_settled_in_another_run_by_eV). An element's reference is its crystal, relaxed in each functional: diamond-type Ge. A rate is (kT/h) exp(−barrier/kT), with that prefactor assumed, for a guest that is already at the start. It ignores the hop back, and so is no rate of diffusion. Neighbours lie within 0.45 Å of the sum of the two covalent radii. Charges and volumes are Bader's, and are null where the program warned of unstable basins at or beside the guest, and for Be, whose charges proved erratic. Moments are Hirshfeld's, and in a host that is otherwise no magnet a small one on the cell alone may be an artefact. atoms_near lists those within 3.6 Å of the guest, by their x, y and z from it in Å. band is at the one k-point, and gives each image's distance of the guest from its start in Å, and its energy in eV. Of the other bands, an unfinished one was usually stopped as too high, so its top is no saddle, and one to no well ends under 0.05 eV below its top. band's_warnings are the program's own codes. estimated_change_at_a_relaxed_volume_eV comes from the pressures and the bulk modulus, and isn't included in any value.", "lab_check": "This missed its check. It rests on three loose measurements of Cu's activation energy, with a mark of 25% on average. The last probably includes the energy of solution, and our mean top over the element is 58% under it. We found no value that we could use for amorphous Ta–N, Ta–Si–N, Ti–Si–N, W–N or a carbide. In 32 scored cases in metallic glasses the same barrier was on average 53% off, and too low in all. So these single hops' barriers and rates shouldn't be taken for those of long-range diffusion. No solution energy was checked.", "known_errors": "Sites differ, so in nitrides and carbides a case's mean solution energy has a standard error of about 0.24 eV (34% of its typical size), and its mean barrier one of 0.23 eV (18%). In other hosts those are 0.16 eV (26%) and 0.18 eV (16%). A missed path leaves a barrier too high, and a missed site leaves a solution energy too high and usually its barrier too low. A settling of the glass that no run exposed counts as binding, and leaves a solution energy too low. The later rounds of the search lowered the first round's top by over 0.1 eV in 161 of 791 voids. In 5% of hops the motion across the top is chiefly the host's, so the barrier of the guest's own step may differ. In 15 cases, a search twice as hard from another seed moved 90 solution energies by a mean of 0.24 eV (31% of their mean size): 22 down and 14 up by over 0.1 eV, and at worst by 2.0. It moved 88 barriers by a mean of 0.29 eV (22% of their mean size): 22 down and 24 up by over 0.1 eV, and at worst by 2.5. It moved those 15 cases' mean barriers by a mean of 0.16 eV (12% of their mean size). Going from the one k-point to the mesh moved 1309 barriers of voids and vacancies by a mean of 0.05 eV (5% of their mean size), and a 3×3×3 mesh then moved 16 voids' barriers by a mean of 0.02 eV (1% of their mean size). VASP's r²SCAN, on the same structures, differed from 23 barriers by a mean of 0.005 eV (0.5% of their mean size). The test of a top's order left 13 voids' barriers unchanged, 12 of them in metallic glasses. Three more, in trial cells of nitrides, gave no comparison, as the repeat found a lower start. No larger cell was tried.", "the_host": {"cells": "3 periodic cells with no surface, chosen from four or five for a low energy and no strong Bragg peak, though so small a cell can be partly ordered or demixed. Learned potentials quenched them from the melt (NEP89, under 1 GPa, at about 8 and 10 K/ps; PET-MAD-S 1.6 at about 200 K/ps). The learned PET-MAD-S 1.6 annealed each briefly and kept whichever of 550 or more local disturbances, swaps of unlike atoms among them, lowered it, and r²SCAN relaxed it to about zero stress. Such a glass can still settle further, and a deposited film can be more porous, less pure or crystalline.", "atoms_in_a_cell": {"Al": 30, "C": 40, "Ti": 40}, "in_r²SCAN_without_spin": {"density_g_cm3": 3.9, "one_cell's_rough_bulk_modulus_GPa": 140, "states_at_the_Fermi_level_per_eV_and_atom": 0.38}}, "over_the_voids": {"solution_energy_eV": {"count": 6, "mean": {"r²SCAN": 0.57, "PBEsol": 0.33, "RPBE": 0.6}, "r²SCAN's_range": [-0.67, 1.85], "r²SCAN's_standard_error": 0.36, "methods'_agreement_beyond_0.05_eV": {"on_each_member's_sign": {"agree": 5, "disagree": 1}, "on_each_pair's_order": {"agree": 15, "disagree": 0}}}, "barrier_eV": {"count": 6, "mean": {"r²SCAN": 0.99, "PBEsol": 0.99, "RPBE": 0.87}, "r²SCAN's_range": [0.7, 1.32], "r²SCAN's_standard_error": 0.1, "methods'_agreement_beyond_0.05_eV": {"on_each_member's_sign": {"agree": 6, "disagree": 0}, "on_each_pair's_order": {"agree": 14, "disagree": 0, "too_close_to_tell": 1}}}, "top_over_the_element_eV": {"count": 6, "mean": {"r²SCAN": 1.55, "PBEsol": 1.33, "RPBE": 1.47}, "r²SCAN's_range": [0.4, 2.55], "r²SCAN's_standard_error": 0.34, "methods'_agreement_beyond_0.05_eV": {"on_each_member's_sign": {"agree": 5, "disagree": 0, "too_close_to_tell": 1}, "on_each_pair's_order": {"agree": 15, "disagree": 0}}}}, "voids": [{"cell": 1, "doubts": ["Some of these results are doubtful; see the notes after them."], "solution_energy_eV": {"r²SCAN": -0.67, "RPBE": -0.52}, "barrier_eV": {"r²SCAN": 1.07, "PBEsol": 0.96, "RPBE": 0.9}, "top_over_the_element_eV": {"r²SCAN": 0.4, "PBEsol": 0.04, "RPBE": 0.38}, "end_over_start_eV": {"r²SCAN": 0.85, "RPBE": 0.84}, "log10_of_the_hop's_rate_per_s": {"100 °C": {"r²SCAN": -1.6, "PBEsol": -0.1, "RPBE": 0.7, "spread": 2.3}, "400 °C": {"r²SCAN": 5.1, "PBEsol": 5.9, "RPBE": 6.4, "spread": 1.3}}, "in_r²SCAN": {"start's_distance_from_the_void_Å": 1.9, "at_the_start": {"neighbours": {"Al": {"count": 3, "shortest_Å": 2.52, "mean_Å": 2.61}, "Ti": {"count": 5, "shortest_Å": 2.62, "mean_Å": 2.74}}, "charge_e": null, "moment_μB": 0.0, "atoms_near": "Al 2.47 0.47 0.13; Ti -1.30 0.03 -2.27; Al -2.62 0.19 0.08; Ti -0.90 2.50 0.15; Al -0.94 -2.11 1.35; Ti 1.46 -1.32 1.96; C 2.24 -1.63 0.03; Ti 0.53 -2.36 -1.38; Ti 0.90 2.08 -1.72; C -1.29 2.35 -2.13; Al 1.57 -0.02 -3.06; C -1.21 -2.11 -2.58; Al -2.60 -2.22 -0.99; C 2.74 0.33 2.25"}, "host_atoms_displaced_over_1_Å_at_the_start": {"Al": 1}, "rise_in_the_cell's_pressure_on_insertion_GPa": 0.91, "estimated_change_at_a_relaxed_volume_eV": {"solution_energy": -0.02, "barrier": -0.02}, "at_the_top": {"neighbours": {"Al": {"count": 3, "shortest_Å": 2.45, "mean_Å": 2.53}, "Ti": {"count": 5, "shortest_Å": 2.5, "mean_Å": 2.92}}, "charge_e": null, "moment_μB": 0.0, "atoms_near": "Al 0.44 -2.05 1.28; Al -1.36 -1.42 -1.53; Ti 0.73 2.29 0.70; Al -1.44 1.09 1.94; Ti -0.13 0.80 -2.72; Al -1.73 2.13 -0.95; Ti 1.81 -1.47 -1.84; Ti 2.61 -0.64 1.46; Ti -2.13 -1.95 1.43; C 0.04 -1.27 -3.09; C 3.41 -0.76 -0.41; Al 3.33 1.30 -0.37"}, "moving_most_across_the_top": "Ti, 2.5 Å from the guest", "at_the_end": {"neighbours": {"Al": {"count": 5, "shortest_Å": 2.38, "mean_Å": 2.52}, "Ti": {"count": 4, "shortest_Å": 2.76, "mean_Å": 2.85}}, "charge_e": null, "moment_μB": 0.0}, "jump_Å": 2.69, "neighbours_left_behind": 4, "other_atoms_that_moved_over_1_Å": ["Al 1.8", "Ti 1.5"], "band": [[0.0, 0.0], [0.2, 0.34], [0.3, 0.44], [0.5, 0.39], [1.0, 0.73], [1.5, 0.82], [1.6], [1.6, 0.86], [2.0, 0.92], [2.6, 0.83], [2.7, 0.72]], "other_bands'_tops_eV": ["1.49", "1.39 (unfinished)", "2.00 (unfinished)"], "moved_with_spin": false, "rise_in_the_cell's_pressure_from_start_to_top_GPa": 0.33}, "notes_on_the_results": {"doubts": ["The motion across the top is chiefly that of other atoms, so the barrier of the hopping atom's own step may differ."]}}, {"cell": 1, "took_the_site_of_a_host_atom": "C", "solution_energy_eV": {"r²SCAN": 1.14, "PBEsol": 1.07, "RPBE": 1.09}, "barrier_eV": {"r²SCAN": 1.18, "PBEsol": 1.13, "RPBE": 1.04}, "top_over_the_element_eV": {"r²SCAN": 2.33, "PBEsol": 2.2, "RPBE": 2.13}, "end_over_start_eV": {"r²SCAN": 0.47, "PBEsol": 0.35, "RPBE": 0.41}, "log10_of_the_hop's_rate_per_s": {"100 °C": {"r²SCAN": -3.1, "PBEsol": -2.3, "RPBE": -1.2, "spread": 1.9}, "400 °C": {"r²SCAN": 4.3, "PBEsol": 4.7, "RPBE": 5.3, "spread": 1.0}}, "host_settled_in_another_run_by_eV": {"r²SCAN": 0.41}, "in_r²SCAN": {"start's_distance_from_the_void_Å": 1.8, "at_the_start": {"neighbours": {"Al": {"count": 3, "shortest_Å": 2.41, "mean_Å": 2.57}, "Ti": {"count": 4, "shortest_Å": 2.5, "mean_Å": 2.67}}, "charge_e": null, "moment_μB": 0.0, "atoms_near": "Al 1.95 -0.05 -1.40; Al 0.55 -2.39 0.15; Ti -2.29 -0.23 -0.99; Ti -1.23 1.61 1.56; Ti 1.88 1.52 1.06; Al -0.19 0.94 -2.69; Ti 0.30 -1.07 2.75; C 0.09 2.99 0.87; C -2.98 0.88 0.57; C -1.59 -1.65 2.18; C 1.07 -0.61 -3.09; C 2.52 -0.36 2.15; Ti -0.28 -2.13 -2.55; C -2.16 1.29 -2.28; C 3.09 1.46 -0.70"}, "host_atoms_displaced_over_1_Å_at_the_start": {"C": 3}, "rise_in_the_cell's_pressure_on_insertion_GPa": 2.57, "estimated_change_at_a_relaxed_volume_eV": {"solution_energy": -0.07, "barrier": -0.02}, "at_the_top": {"neighbours": {"Al": {"count": 2, "shortest_Å": 2.45, "mean_Å": 2.5}, "Ti": {"count": 5, "shortest_Å": 2.42, "mean_Å": 2.69}}, "charge_e": null, "moment_μB": 0.0, "atoms_near": "C 2.14 0.34 1.07; Ti 1.23 2.08 -0.18; Ti -0.93 -1.06 1.99; Al -0.41 -2.13 -1.13; Al 0.88 0.21 -2.39; Ti -1.84 1.85 0.42; Ti 1.56 -2.40 0.73; Ti 0.99 1.09 2.62; C -2.59 -1.59 1.08; Ti 3.29 -0.02 -0.57; Ti -2.70 -0.06 -2.00; C -0.70 3.30 -0.34; C 2.15 1.73 -2.03; C 0.00 -2.84 2.12"}, "moving_most_across_the_top": "the guest", "at_the_end": {"neighbours": {"Al": {"count": 2, "shortest_Å": 2.51, "mean_Å": 2.59}, "C": {"count": 1, "shortest_Å": 1.94, "mean_Å": 1.94}, "Ti": {"count": 6, "shortest_Å": 2.42, "mean_Å": 2.58}}, "charge_e": null, "moment_μB": 0.0}, "jump_Å": 2.21, "neighbours_left_behind": 2, "other_atoms_that_moved_over_1_Å": [], "band": [[0.0, 0.0], [0.3, 0.29], [0.8, 0.77], [1.5, 1.23], [1.9, 1.05], [2.1, 0.62], [2.2, 0.51]], "other_bands'_tops_eV": ["1.23", "1.23", "1.93", "2.13 (unfinished)", "2.16 (unfinished)"], "moved_with_spin": false, "rise_in_the_cell's_pressure_from_start_to_top_GPa": 0.2}}, {"cell": 2, "solution_energy_eV": {"r²SCAN": 0.0, "PBEsol": -0.26, "RPBE": 0.13}, "barrier_eV": {"r²SCAN": 0.9, "PBEsol": 0.91, "RPBE": 0.78}, "top_over_the_element_eV": {"r²SCAN": 0.9, "PBEsol": 0.65, "RPBE": 0.91}, "end_over_start_eV": {"r²SCAN": 0.35, "PBEsol": 0.48, "RPBE": 0.34}, "log10_of_the_hop's_rate_per_s": {"100 °C": {"r²SCAN": 0.7, "PBEsol": 0.6, "RPBE": 2.4, "spread": 1.8}, "400 °C": {"r²SCAN": 6.4, "PBEsol": 6.3, "RPBE": 7.3, "spread": 1.0}}, "in_r²SCAN": {"start's_distance_from_the_void_Å": 0.4, "at_the_start": {"neighbours": {"Al": {"count": 5, "shortest_Å": 2.46, "mean_Å": 2.58}, "Ti": {"count": 3, "shortest_Å": 2.6, "mean_Å": 2.7}}, "charge_e": null, "moment_μB": 0.0, "atoms_near": "Al -2.17 0.93 -0.70; Al 0.45 -2.19 -1.24; Al 0.26 -1.92 1.72; Ti 1.92 0.29 -1.72; Al -0.68 0.60 2.44; Al -2.12 -1.70 -0.21; Ti 2.09 0.45 1.74; Ti 0.72 2.61 0.55; C 2.46 1.56 -0.09; Al -0.39 2.40 -2.02; Al 2.72 -1.98 0.10"}, "host_atoms_displaced_over_1_Å_at_the_start": {}, "rise_in_the_cell's_pressure_on_insertion_GPa": 0.75, "estimated_change_at_a_relaxed_volume_eV": {"solution_energy": -0.02, "barrier": -0.02}, "at_the_top": {"neighbours": {"Al": {"count": 4, "shortest_Å": 2.52, "mean_Å": 2.58}, "Ti": {"count": 1, "shortest_Å": 2.46, "mean_Å": 2.46}}, "charge_e": null, "moment_μB": 0.0, "atoms_near": "Ti 2.05 1.00 -0.90; Al -2.16 -1.08 0.73; Al -1.89 1.65 0.48; Al 0.68 -2.49 -0.18; Al 0.40 -1.06 2.40; Al -1.57 1.00 -2.34; Al -1.53 -1.97 -1.67; Al 2.75 -1.31 0.96; Al -0.33 3.06 -1.15; Al -0.62 1.24 3.00; Ti 0.68 -0.91 -3.17; C 2.49 2.19 0.78; Ti 2.18 1.12 2.61"}, "moving_most_across_the_top": "the guest", "at_the_end": {"neighbours": {"Al": {"count": 5, "shortest_Å": 2.37, "mean_Å": 2.63}, "Ti": {"count": 4, "shortest_Å": 2.67, "mean_Å": 2.82}}, "charge_e": null, "moment_μB": 0.0}, "jump_Å": 2.51, "neighbours_left_behind": 4, "other_atoms_that_moved_over_1_Å": [], "band": [[0.0, 0.0], [0.3, 0.31], [1.1], [1.7, 0.67], [2.1, 0.57], [2.5, 0.48], [2.5, 0.22]], "other_bands'_tops_eV": ["0.76", "0.79", "0.86", "0.91", "1.28 (unfinished)"], "moved_with_spin": false, "rise_in_the_cell's_pressure_from_start_to_top_GPa": 0.28}}, {"cell": 2, "solution_energy_eV": {"r²SCAN": 0.58, "PBEsol": 0.42, "RPBE": 0.65}, "barrier_eV": {"PBEsol": 0.78, "RPBE": 0.66}, "top_over_the_element_eV": {"r²SCAN": 1.34, "PBEsol": 1.2, "RPBE": 1.31}, "end_over_start_eV": {"r²SCAN": -0.28, "PBEsol": -0.48, "RPBE": -0.35}, "log10_of_the_hop's_rate_per_s": {"100 °C": {"r²SCAN": 2.7, "PBEsol": 2.3, "RPBE": 4.0, "spread": 1.7}, "400 °C": {"r²SCAN": 7.5, "PBEsol": 7.3, "RPBE": 8.2, "spread": 0.9}}, "in_r²SCAN": {"start's_distance_from_the_void_Å": 0.5, "at_the_start": {"neighbours": {"Al": {"count": 3, "shortest_Å": 2.43, "mean_Å": 2.59}, "C": {"count": 1, "shortest_Å": 2.19, "mean_Å": 2.19}, "Ti": {"count": 5, "shortest_Å": 2.49, "mean_Å": 2.65}}, "charge_e": null, "moment_μB": 0.0, "atoms_near": "C 0.21 -2.13 0.44; Al 0.52 2.00 1.28; Ti 0.66 -1.37 -1.96; Al 0.43 1.67 -1.92; Ti -2.07 0.88 1.31; Ti -1.98 0.33 -1.70; Ti 0.09 -1.22 2.35; Al 2.61 0.45 -0.78; Ti -1.96 -2.09 0.32; C 0.69 -2.99 -0.59; C -1.42 -1.91 -2.14; C -2.14 -1.13 2.21; C -3.30 -0.05 -0.22; Ti 2.36 -2.30 0.82; Al 2.50 0.44 2.34; C -1.27 3.00 1.23; C -1.33 2.54 -2.07"}, "host_atoms_displaced_over_1_Å_at_the_start": {}, "rise_in_the_cell's_pressure_on_insertion_GPa": 1.36, "estimated_change_at_a_relaxed_volume_eV": {"solution_energy": -0.07, "barrier": -0.03}, "at_the_top": {"neighbours": {"Al": {"count": 4, "shortest_Å": 2.38, "mean_Å": 2.52}, "Ti": {"count": 3, "shortest_Å": 2.56, "mean_Å": 2.69}}, "charge_e": null, "moment_μB": 0.0, "atoms_near": "Al -0.92 1.83 1.21; C -1.00 -2.27 0.29; Al 2.00 0.57 -1.42; Al -0.81 1.50 -1.87; Ti -0.59 -1.40 -2.06; Al 1.29 0.39 2.30; Ti -1.11 -1.29 2.14; Ti 1.16 -2.42 0.68; C 0.95 -1.58 2.58; Al 0.86 3.04 -0.57; C -0.48 -3.09 -0.74"}, "moving_most_across_the_top": "the guest", "at_the_end": {"neighbours": {"Al": {"count": 3, "shortest_Å": 2.75, "mean_Å": 2.77}, "Ti": {"count": 3, "shortest_Å": 2.58, "mean_Å": 2.68}}, "charge_e": null, "moment_μB": 0.0}, "jump_Å": 2.64, "neighbours_left_behind": 7, "other_atoms_that_moved_over_1_Å": ["Al 2.9", "Al 2.2"], "band": [[0.0, 0.0], [0.3, 0.33], [1.2, 0.81], [1.7, 0.64], [2.0, 0.41], [2.3, 0.26], [2.2, 0.33], [2.4, 0.2], [2.6, -0.11], [2.6, -0.19], [2.6, -0.13]], "band's_warnings": ["neb_end_point"], "other_bands'_tops_eV": ["0.81", "1.16", "1.80", "1.65 (unfinished)"], "moved_with_spin": false, "rise_in_the_cell's_pressure_from_start_to_top_GPa": 0.3}}, {"cell": 3, "solution_energy_eV": {"r²SCAN": 0.49, "PBEsol": 0.28, "RPBE": 0.48}, "barrier_eV": {"r²SCAN": 1.32, "PBEsol": 1.35, "RPBE": 1.21}, "top_over_the_element_eV": {"r²SCAN": 1.81, "PBEsol": 1.63, "RPBE": 1.69}, "end_over_start_eV": {"r²SCAN": 1.01, "PBEsol": 1.06, "RPBE": 0.96}, "log10_of_the_hop's_rate_per_s": {"100 °C": {"r²SCAN": -4.9, "PBEsol": -5.3, "RPBE": -3.4, "spread": 1.9}, "400 °C": {"r²SCAN": 3.3, "PBEsol": 3.0, "RPBE": 4.1, "spread": 1.1}}, "in_r²SCAN": {"start's_distance_from_the_void_Å": 1.8, "at_the_start": {"neighbours": {"Al": {"count": 6, "shortest_Å": 2.46, "mean_Å": 2.59}, "C": {"count": 1, "shortest_Å": 2.4, "mean_Å": 2.4}, "Ti": {"count": 1, "shortest_Å": 2.76, "mean_Å": 2.76}}, "charge_e": null, "moment_μB": 0.0, "atoms_near": "C -0.24 2.19 0.94; Al -0.54 -0.65 2.31; Al 0.40 -2.45 0.09; Al -1.59 0.42 -1.87; Al 2.24 1.14 0.47; Al 2.05 -0.69 -1.71; Ti -2.09 1.44 1.09; Al -2.50 -1.27 0.30; C 0.92 0.50 -2.91; C 0.99 2.81 1.00; C -3.23 0.36 -0.64; C 1.43 -2.73 -1.64"}, "host_atoms_displaced_over_1_Å_at_the_start": {}, "rise_in_the_cell's_pressure_on_insertion_GPa": 1.15, "estimated_change_at_a_relaxed_volume_eV": {"solution_energy": -0.04, "barrier": -0.09}, "at_the_top": {"neighbours": {"Al": {"count": 5, "shortest_Å": 2.3, "mean_Å": 2.49}}, "charge_e": -2.41, "volume_Å³": 29.7, "moment_μB": 0.0, "atoms_near": "Al -0.54 -1.94 -1.11; Al 1.42 1.94 0.19; Al -1.52 0.13 1.97; Al 1.26 0.16 -2.17; Al 0.46 -2.12 1.61; Al 2.91 -0.35 0.48; C -1.19 2.76 0.52; Al 0.83 0.89 3.04; C 2.49 1.15 1.82; Al -3.26 -0.71 -0.10; Al -2.38 1.09 -2.25; C 0.04 3.41 0.55; C 0.01 1.21 -3.28"}, "moving_most_across_the_top": "the guest", "at_the_end": {"neighbours": {"Al": {"count": 6, "shortest_Å": 2.33, "mean_Å": 2.53}, "Ti": {"count": 1, "shortest_Å": 2.97, "mean_Å": 2.97}}, "charge_e": null, "moment_μB": 0.0}, "jump_Å": 2.14, "neighbours_left_behind": 4, "other_atoms_that_moved_over_1_Å": [], "band": [[0.0, 0.0], [0.1, 0.11], [0.1, 0.39], [0.1, 0.42], [0.1, 0.43], [0.6, 0.88], [1.2, 1.27], [1.8, 1.12], [2.1, 1.03]], "other_bands'_tops_eV": ["1.27", "1.27", "2.08", "1.87 (unfinished)", "1.96 (unfinished)"], "moved_with_spin": false, "rise_in_the_cell's_pressure_from_start_to_top_GPa": 0.95}}, {"cell": 3, "solution_energy_eV": {"r²SCAN": 1.85, "PBEsol": 1.42, "RPBE": 1.75}, "barrier_eV": {"r²SCAN": 0.7, "PBEsol": 0.83, "RPBE": 0.64}, "top_over_the_element_eV": {"r²SCAN": 2.55, "PBEsol": 2.25, "RPBE": 2.39}, "end_over_start_eV": {"r²SCAN": -0.13, "PBEsol": 0.23, "RPBE": -0.06}, "log10_of_the_hop's_rate_per_s": {"100 °C": {"r²SCAN": 3.4, "PBEsol": 1.7, "RPBE": 4.2, "spread": 2.5}, "400 °C": {"r²SCAN": 7.9, "PBEsol": 7.0, "RPBE": 8.3, "spread": 1.3}}, "in_r²SCAN": {"start's_distance_from_the_void_Å": 0.4, "at_the_start": {"neighbours": {"Al": {"count": 3, "shortest_Å": 2.57, "mean_Å": 2.64}, "C": {"count": 2, "shortest_Å": 1.99, "mean_Å": 2.09}, "Ti": {"count": 4, "shortest_Å": 2.46, "mean_Å": 2.55}}, "charge_e": null, "moment_μB": 0.0, "atoms_near": "C -1.42 0.28 -1.37; C -0.36 -0.08 2.16; Ti 0.09 2.05 1.36; Ti -0.12 -1.53 -2.00; Ti -0.78 -2.04 1.30; Al 2.28 -0.29 -1.15; Al 1.62 -0.14 2.03; Ti 0.05 1.47 -2.23; Al -2.49 -1.07 -0.46; Al -2.23 1.84 -0.34; C 1.24 -0.10 -2.91; Al 1.71 -2.66 -0.20; C -1.47 -0.48 3.01; Al 2.26 2.63 -0.73; C -1.61 -3.10 -0.62"}, "host_atoms_displaced_over_1_Å_at_the_start": {}, "rise_in_the_cell's_pressure_on_insertion_GPa": 1.87, "estimated_change_at_a_relaxed_volume_eV": {"solution_energy": -0.1, "barrier": -0.03}, "at_the_top": {"neighbours": {"Al": {"count": 3, "shortest_Å": 2.25, "mean_Å": 2.46}, "Ti": {"count": 4, "shortest_Å": 2.46, "mean_Å": 2.74}}, "charge_e": null, "moment_μB": 0.0, "atoms_near": "Al 1.34 -0.99 -1.51; Al 0.39 -0.46 2.27; Ti -1.08 1.74 1.36; C -2.31 0.06 -1.18; Ti -0.97 1.25 -2.18; Al 1.17 2.41 -0.71; Ti -1.21 -1.63 -1.92; C -1.61 -0.21 2.30; C 0.19 -0.32 -2.98; Ti -1.77 -2.10 1.29; Al 0.59 -3.02 -0.16; Ti 2.63 -1.54 1.41; Ti 2.42 1.52 1.83; C 0.34 2.09 2.72"}, "moving_most_across_the_top": "the guest", "at_the_end": {"neighbours": {"Al": {"count": 4, "shortest_Å": 2.29, "mean_Å": 2.42}, "Ti": {"count": 4, "shortest_Å": 2.51, "mean_Å": 2.77}}, "charge_e": null, "moment_μB": 0.0}, "jump_Å": 2.25, "neighbours_left_behind": 5, "other_atoms_that_moved_over_1_Å": [], "band": [[0.0, 0.0], [0.2, 0.08], [0.6, 0.34], [1.1, 0.68], [1.5, 0.51], [1.9, 0.1], [2.1, -0.18], [2.2, -0.25]], "other_bands'_tops_eV": ["0.68", "0.69", "0.69", "0.72", "0.73"], "moved_with_spin": false, "rise_in_the_cell's_pressure_from_start_to_top_GPa": 0.24}}], "run_times": ["a search for paths on the learned potential PET-MAD-S 1.6 (111 atoms): 2,563 s on 16 vCPUs (AMD EPYC).", "r²SCAN relaxations and elastic bands in our DFT code, for a guest in a void, 12 runs (111 atoms): 50 to 84 s each on one H100.", "searches for saddles and their ends with a learned potential, and not DFT, 6 runs (111 atoms): 44 to 214 s each on one shared H100.", "searches for lower electronic states, and single points in r²SCAN, PBEsol and RPBE, in our DFT code, 6 runs (111 atoms): 64 to 77 s each on one H100.", "r²SCAN relaxation of an element's crystal in our DFT code (2 atoms): 7 s on 8 vCPUs (AMD EPYC).", "PBEsol relaxation of an element's crystal in our DFT code (2 atoms): 6 s on 8 vCPUs (AMD EPYC).", "RPBE relaxation of an element's crystal in our DFT code (2 atoms): 7 s on 8 vCPUs (AMD EPYC).", "searches for lower electronic states, and single points in r²SCAN, PBEsol and RPBE, in our DFT code, 3 runs (110 atoms): 23 to 27 s each on one H200."]}